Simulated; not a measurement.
{"formula": "Cd2RhNpO8", "space_group": "Cmmm", "property": "refractive index and optical absorption", "method": {"name": "r²SCAN by independent particles, moved to HSE06's gap, without excitons, local fields, phonons or spin–orbit coupling", "program": "dft", "known_error": "We have no test on magnets, and in our tests on 54 other crystals with direct gaps over 1.2 eV, it missed the refractive index measured below the gap by 3% on average."}, "notes": ["Spin–orbit coupling, which is left out, may change the gap and this spectrum.", "The onsets share the error of HSE06's gap. In our one test on a magnet of a 4d or 5d metal HSE06's gap was about 2 eV wider than the measured one, and in 44 magnetic insulators of 3d metals it missed by 0.7 eV on average.", "The remaining notes are on the crystal's structure and ground state.", "The magnetic orders were compared without spin–orbit coupling, which is strong on Rh, and can change which is lowest.", "r²SCAN can choose the wrong magnetic order, or give one to a crystal that really has none."], "caution": "Some of these results are doubtful; see the notes after them.", "structure": {"cell": {"a": 6.902, "b": 7.165, "c": 6.413}, "sites": [["Cd", "4k", 0, 0, 0.2394], ["Rh", "2b", 0.5, 0, 0], ["Np", "2c", 0.5, 0, 0.5], ["O", "4g", 0.2315, 0, 0], ["O", "4h", 0.2203, 0, 0.5], ["O", "8n", 0, 0.3203, 0.2468]], "relaxed_in": "r²SCAN", "starting_structure": "a calculated one from the Alexandria database"}, "values": {"refractive_index_at_long_wavelengths": 2.58, "electronic_permittivity": 6.66, "refractive_index_at_589_nm": 2.99, "refractive_index_at_589_nm_by_polarisation": {"along a": 3.52, "along b": 2.37, "along c": 2.97}, "birefringence_at_long_wavelengths": 0.741, "birefringence_at_589_nm": 1.153, "abbe_number": null, "onset_of_direct_absorption_at_1_per_μm_eV": 2.12, "onset_above_band_gap_eV": 0.36, "onset_of_direct_absorption_at_10_per_μm_eV": 2.55, "direct_absorption_at_589_nm_per_μm": 0.89, "efficiency_of_an_ideal_solar_cell_0.5_μm_thick_by_direct_absorption_percent": 16.4}, "ground_state": {"method": "r²SCAN", "program": "dft", "energy_above_hull_meV_per_atom": 121, "magnetic_order": "antiferromagnetic"}, "notes_on_the_results": {"notes": ["Every transition is moved up by 1.55 eV, which makes the least direct gap 1.92 eV, as in HSE06. The band gap in HSE06 is 1.75 eV, and without phonons nothing is absorbed between the two.", "The transition across r²SCAN's least direct gap is forbidden or nearly so: its Kane energy 2|p|²/m is under 0.01 eV. No transition at that point up to 3.0 eV higher has a mean Kane energy of 1 eV.", "Some polarisation reaches 1 per μm at 2.06 eV, and at 2.16 eV all of them do, a spread of 0.10 eV. By axis, it is first reached at 2.16 eV along a, 2.15 eV along b and 2.06 eV along c.", "Up to 9 eV, the mean ε₂, smoothed by 0.1 eV, has peaks of 5.9 at 2.7 eV, 7.6 at 3.4 eV and 6.0 at 6.3 eV.", "Light of 589 nm lies above the direct gap, so the index there is the real part of a complex one, which we haven't tested and which can change fast with the wavelength. The mean index rises by 0.8029 from 656 to 486 nm, for an Abbe number of 2.5, which doesn't count, since the crystal absorbs at or near those wavelengths.", "Sunlight (AM1.5G) offers 20.9 mA/cm² above the band gap of 1.75 eV, of which a film 500 nm thick on a mirror, with no reflection at its front, absorbs 12.3 by direct transitions. With only the radiative loss of a perfect absorber with that gap, a film's efficiency would be 16.4%. That is as uncertain as the absorption near the edge.", "The shift exceeds the gap that it corrects, so the strength of the absorption near the edge is uncertain. Where that absorption is strong, the index is uncertain too, even at long wavelengths. In a magnet one shift for all transitions is crude, and those within an ion's own shell, which colour many such crystals, are missing. With Np, spin–orbit coupling could lower the edge by anything from almost nothing to about 1.2 eV, and no value from this spectrum is corrected for that. If p, d or f levels of Np form a band edge, spin–orbit coupling mixes them, which can brighten a weak or forbidden transition, though not one that parity forbids, and can shrink the spread between polarisations. r²SCAN misplaces the f levels of Np, so the transitions from or to them are unreliable.", "The order of its spins splits polarisations that the given structure makes alike, so the spread of the onsets is unsure, and the birefringence may owe something to that order.", "HSE06 can hold up moments and open a false gap in a compound of a 4d or 5d metal that is really a metal, as many ruthenates and molybdates are.", "The remaining notes are on the crystal's structure and ground state.", "Without a U, the gap in r²SCAN of a compound with moments on an open d shell can be several times too narrow."]}, "run_times": {"this_property": ["HSE06 single point with band energies (24 atoms, 30 k-points, bands at 6 k-points, spin-polarised): 7.3 min on 16 vCPUs (AMD EPYC).", "r²SCAN single point with independent-particle optics, 2 runs (24 atoms, 128 k-points, spin-polarised): 31 s (1 k-point for the optics, 62 empty bands) and 10 min (104 empty bands, k·p interpolation between the k-points) on 16 vCPUs (AMD EPYC).", "Together these used 4.8 vCPU-hours."]}}